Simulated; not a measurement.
{"formula": "MgCdTe2", "space_group": "R3m", "property": "point defect", "of": {"defect": "interstitial Cd"}, "method": {"name": "HSE06 supercell at one k-point, with the atoms held where r²SCAN+rVV10 left them after a search in PBEsol, and corrected for its size", "program": "VASP 6.6.1, with our DFT code for the band gap and the permittivities, and pydefect 0.10.1 for the correction", "known_error": "This sort of defect wasn't checked systematically, but donors' levels deeper than 0.1 eV were 0.3 eV from measured ones on average, and anion vacancies' 0.5 eV."}, "notes": ["Charges from +2 to 0 were calculated, in a supercell of 48 atoms whose images lie 12.1 Å apart. There, at one mean-value k-point, away from Γ, VASP relaxed seven defect structures with PBEsol, and then, with r²SCAN+rVV10, the best at each charge that the defect held. A relaxation stops, often at its first step in the second functional, once it is predicted to gain under 4 meV more in the first or 8 meV in the second, and that gain is counted. One that runs out of steps may have up to 50 meV left. The size correction (after Kumagai and Oba) uses a static permittivity of 8.6 to 8.7 by axis.", "Each charge's spin was chosen in PBEsol, at a k-point that splits degenerate levels, so a higher one may be the true one. Only its likeliest places were calculated, so a lower one may have been missed. Only the nearest neighbours are listed, so longer bonds may be left out.", "The remaining notes are on the crystal's structure and ground state.", "The gap in r²SCAN+rVV10 is typically 20 to 30% too narrow, by our tests.", "With spin–orbit coupling a gap in r²SCAN+rVV10 is usually too narrow, so it needn't be nearer the real one than the gap without."], "caution": "Some of these results are doubtful; see the notes after them.", "structure": {"cell": {"a": 4.585, "c": 22.399}, "sites": [["Mg", "3a", 0, 0, 0], ["Cd", "3a", 0, 0, 0.4986], ["Te", "3a", 0, 0, 0.3725], ["Te", "3a", 0, 0, 0.8755]], "relaxed_in": "r²SCAN+rVV10", "starting_structure": "a calculated one from the Alexandria database"}, "values": {"host_band_gap_eV": 2.22, "stable_charges": [2, 1, 0], "further_charges_may_be_stable": true, "transition_levels": [{"charges": "+2/+1", "above_valence_band_eV": 1.65, "below_conduction_band_eV": 0.57}, {"charges": "+1/0", "above_valence_band_eV": 1.81, "below_conduction_band_eV": 0.41}]}, "ground_state": {"method": "r²SCAN+rVV10", "program": "our DFT code", "energy_above_hull_meV_per_atom": 2, "magnetic_order": "none"}, "notes_on_the_results": {"notes": ["VASP then ran HSE06 on three of the defect's structures and on the perfect cell, with the atoms held. Those are the states that were stable in r²SCAN or might become so, and the hybrid hasn't tested any other charge. The valence-band top is the perfect cell's highest level, moved by r²SCAN's step from its k-point to the true top, and the gap of 2.2 eV is HSE06's by our DFT code. These values leave out spin–orbit coupling, which narrows the ground state's gap by 0.26 eV.", "As the Fermi level rises through the gap, the defect's charge goes from +2 to +1, then 0. (+2/+1) lies 1.65 eV above the valence-band top and 0.57 eV below the conduction-band bottom. (+1/0) lies 1.81 eV above the valence-band top and 0.41 eV below the conduction-band bottom. No negative state was found to be stable in the gap.", "Counting from the valence-band top, the study from r²SCAN+rVV10's energies, in the same gap, has (+2/+1) at 1.56 eV; (+1/0) at 1.73 eV.", "At a charge of +2, it has 4 Te at 2.85 Å, 3 Cd at 3.33 to 3.35 Å and 3 Mg at 3.39 Å. At a charge of +1, with one unpaired electron and 34% of the atoms' spin on one Cd, it has 4 Te at 2.94 Å, 3 Mg at 3.20 to 3.33 Å and 3 Cd at 3.28 to 3.35 Å. At a charge of 0, it has 3 Mg at 2.99 to 3.21 Å, 4 Te at 3.05 to 3.09 Å and 3 Cd at 3.19 to 3.33 Å.", "No run was made at a negative charge, since the search stops where PBEsol shows no level of the defect's own for more electrons, so such a state isn't ruled out.", "The charge +1 is stable by only 0.08 eV, which is within this method's error, so it may not be stable at all."]}, "run_times": {"this_property": ["Our DFT code, r²SCAN single point, 2 runs (4 atoms): 4 s (64 k-points) and 8 s (256 k-points) on 4 vCPUs (AMD EPYC).", "Our DFT code, r²SCAN single point with band energies, 3 runs (4 atoms): from 4 s (196 k-points, bands at 4 k-points) to 11 s (64 k-points, bands at 68 k-points) on 4 vCPUs (AMD EPYC), summing to 20 s.", "Our DFT code, HSE06 single point (4 atoms, 64 k-points): 15 s on 16 vCPUs (AMD EPYC).", "Our DFT code, r²SCAN DFPT Γ-point phonons, permittivity and Born charges with their ground state (4 atoms, 108 k-points, 500-point k-mesh for the density and further k-points of its own for the field's response): 48 s on 4 vCPUs (AMD EPYC).", "pydefect, finite-size charge corrections, 9 runs: 2 to 3 s each on 4 vCPUs, summing to 19 s.", "Its runs, timed or not, include those on the perfect crystal, and the semilocal search for the defect's structures."]}}